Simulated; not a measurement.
{"formula": "Sr2Ga2S5", "space_group": "Pbca", "property": "refractive index and optical absorption", "method": {"name": "r²SCAN by independent particles, moved to HSE06's gap, without excitons, local fields, phonons or spin–orbit coupling", "program": "dft", "known_error": "In our tests on 54 crystals with direct gaps over 1.2 eV, it missed the refractive index measured below the gap by 3% on average, while Abbe numbers were about a quarter too high, and absorption near the edge was often only half the measured."}, "notes": ["The onsets share the error of HSE06's gap. In our tests on 150 semiconductors to which it gave 1 to 4 eV, HSE06 missed the measured gap by 0.3 eV on average, and was up to about 1 eV too narrow in ionic ones.", "The remaining notes are on the crystal's structure and ground state.", "The gap in r²SCAN is typically 20 to 30% too narrow, by our tests."], "values": {"refractive_index_at_long_wavelengths": 2.23, "electronic_permittivity": 4.97, "refractive_index_at_589_nm": 2.32, "refractive_index_at_589_nm_by_polarisation": {"along a": 2.32, "along b": 2.33, "along c": 2.3}, "birefringence_at_long_wavelengths": 0.025, "birefringence_at_589_nm": 0.026, "abbe_number": 19, "onset_of_direct_absorption_at_1_per_μm_eV": 3.81, "onset_above_band_gap_eV": 0.09, "onset_of_direct_absorption_at_10_per_μm_eV": 4.38, "direct_absorption_at_589_nm_per_μm": 0, "efficiency_of_an_ideal_solar_cell_0.5_μm_thick_by_direct_absorption_percent": 0.3}, "structure": {"cell": {"a": 11.202, "b": 12.569, "c": 12.065}, "sites": [["Sr", "8c", -0.0005, 0.1972, 0.0236], ["Sr", "8c", 0.2478, 0.191, 0.7455], ["Ga", "8c", 0.06, 0.5485, 0.2039], ["Ga", "8c", 0.2245, 0.0273, 0.4633], ["S", "8c", 0.0067, 0.7181, 0.2235], ["S", "8c", 0.0709, 0.5635, 0.8834], ["S", "8c", 0.0964, 0.0243, 0.8788], ["S", "8c", 0.2355, 0.2045, 0.4851], ["S", "8c", 0.2484, 0.0396, 0.1375]], "relaxed_in": "r²SCAN", "starting_structure": "a measured one from the Crystallography Open Database"}, "ground_state": {"method": "r²SCAN", "program": "dft", "energy_above_hull_meV_per_atom": 7, "magnetic_order": "none"}, "notes_on_the_results": {"notes": ["Every transition is moved up by 0.57 eV, which makes the least direct gap 3.72 eV, as in HSE06. That is also its band gap.", "The transition across r²SCAN's least direct gap, at Γ, is allowed: its Kane energy 2|p|²/m is 2.19 eV, as a mean over polarisations (0.00 along a, 0.00 along b and 6.6 along c). That is summed over the 2 transitions within about 0.03 eV of the lowest.", "Some polarisation reaches 1 per μm at 3.74 eV, and at 4.11 eV all of them do, a spread of 0.37 eV. By axis, it is first reached at 4.11 eV along a, 4.02 eV along b and 3.74 eV along c.", "Up to 11 eV, the mean ε₂, smoothed by 0.1 eV, has a peak of 9.2 at 7.3 eV."]}, "run_times": {"this_property": ["HSE06 single point with band energies (72 atoms, 2 k-points, bands at 6 k-points): 1.9 min on 32 vCPUs (AMD EPYC).", "r²SCAN single point with independent-particle optics (72 atoms, 3×3×3 k-mesh, 695 bands, k·p interpolation between the k-points): 4.6 min on 16 vCPUs (AMD EPYC).", "r²SCAN single point with independent-particle optics (72 atoms, 3×3×3 k-mesh, 1 k-point for the optics, 218 empty bands): 1.7 min on 16 vCPUs (AMD EPYC).", "Together these used 2.7 vCPU-hours."]}}